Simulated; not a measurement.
{"formula": "Tl2Cu2SnBr6", "space_group": "C2/m", "property": "relaxed structure and formation energy", "method": {"name": "r²SCAN+rVV10", "program": "our DFT code"}, "notes": ["A learned potential took the relaxation's first steps, and DFT finished it. No distortion of lower symmetry was looked for, except any that an order of spins or orbitals brings, so the crystal may be unstable against one.", "The values with spin–orbit coupling rest on a further run, with no atom moved. All the others leave it out. In our tests on six compounds, our DFT code and VASP differed by 0.01 eV per atom on average in the coupling's effect on the formation energy.", "The hull is built from a list of measured and predicted phases of these elements, in the same method. Most of those were relaxed by a learned potential and then loosely by DFT, which in a few left the potential's cell as it was.", "In our tests the cohesive energies of 22 transition metals missed by 0.4 eV per atom on average, and a compound carries its elements' errors in proportion.", "Without spin–orbit coupling, which lowers free atoms of Tl, Pb, Bi and Po, the cohesive energy is too high.", "A label such as Br1 counts that element's sites, in the structure's order.", "The formation energy is relative to hcp Tl, fcc Cu, grey Sn and solid Br₂.", "Our list of phases has no other structure of this formula, so none was compared.", "r²SCAN binds monovalent Cu in halides too weakly against divalent Cu and the metal, by 0.3 to 0.5 eV for each Cu atom in our tests against measurement. So it makes the real CuCl, CuBr and CuI unstable, and halides with less Cu too stable.", "r²SCAN+rVV10 puts Cu's and Ag's filled d levels too high, so such a compound's gap is typically 1 to 2 eV too narrow, and can close."], "values": {"formation_energy_eV_per_atom": -0.636, "energy_above_hull_meV_per_atom": 98, "cohesive_energy_eV_per_atom": 2.94, "band_gap_eV": 1.63, "gap_is_direct": false, "least_direct_gap_eV": 1.76, "density_g_per_cm3": 5.51, "volume_Å3_per_atom": 31.08, "magnetic_order": "none", "formation_energy_with_spin_orbit_eV_per_atom": -0.599, "band_gap_with_spin_orbit_eV": 1.59, "least_direct_gap_with_spin_orbit_eV": 1.71, "dimensions_of_bonding": 3, "is_polar": false, "nearest_neighbours_Å": {"Cu–Br": 2.34, "Sn–Br": 2.93, "Tl–Br": 3.3}, "neighbours": {"Tl": "5 Br (1 at 3.30, 2 at 3.32 and 2 at 3.38 Å) [distorted TlBr₅ square pyramid; 2 more Br at 3.97 Å]", "Cu": "3 Br (1 at 2.34 and 2 at 2.36 Å) and 1 Cu at 2.57 Å [CuBr₃, with angles of 107 and 123°]", "Sn": "6 Br (2 at 2.93 and 4 at 2.95 Å) [SnBr₆ octahedron, angles 82 to 98°]", "Br1": "1 Cu at 2.34 Å, 1 Sn at 2.93 Å (Cu–Br–Sn 172°) and 1 Tl at 3.30 Å", "Br2": "1 Cu at 2.36 Å, 1 Sn at 2.95 Å (Cu–Br–Sn 126°) and 2 Tl at 3.32 and 3.38 Å"}, "shortest_distances_of_other_pairs_Å": {"Tl–Cu": 3.92}, "lowest_mixture_of_other_formulas": [{"formula": "Tl2SnBr6", "space_group": "P2_1/c", "share_of_atoms": 0.818, "formation_energy_eV_per_atom": -0.897, "structure_is_from": "Alexandria"}, {"formula": "Cu", "share_of_atoms": 0.182}], "energy_above_that_mixture_meV_per_atom": 98}, "structure": {"cell": {"a": 13.48, "b": 7.68, "c": 7.795, "beta": 122.07}, "sites": [["Tl", "4i", 0.244, 0, 0.7173], ["Cu", "4i", 0.4542, 0, 0.3073], ["Sn", "2a", 0, 0, 0], ["Br", "4i", 0.2497, 0, 0.1464], ["Br", "8j", 0.0638, 0.2519, 0.328]], "relaxed_in": "r²SCAN+rVV10", "before_relaxation": {"source": "a calculated one from the Alexandria database", "space_group": "C2/m", "cell": {"a": 13.51, "b": 7.944, "c": 7.997, "beta": 120.87}, "sites": [["Tl", "4i", 0.2363, 0, 0.7027], ["Cu", "4i", 0.4568, 0, 0.3065], ["Sn", "2a", 0, 0, 0], ["Br", "4i", 0.2507, 0, 0.1335], ["Br", "8j", 0.0618, 0.2529, 0.3182]]}}, "notes_on_the_results": {"notes": ["Through its 5 Br, Tl shares edges with 2 Tl, 1 Cu and 1 Sn, and corners with 3 Cu and 3 Sn. Through its 3 Br, Cu shares an edge with 1 Tl, and corners with 3 Tl and 3 Sn. Through its 6 Br, Sn shares edges with 2 Tl, and corners with 6 Tl and 6 Cu.", "No moments survive from a start with parallel spins.", "The band gap is indirect, from a point near k = (0, 0.3, 0.5) to the zone-boundary point k = (0, 0, 0.5). At their nearest, the two edges' k-points lie 0.24 Å⁻¹ apart. The least direct gap lies at a point near k = (0, 0.02, 0.5). Here k is in the reciprocal axes of the conventional cell."], "on_the_method": {"known_error": "On compounds with a large volume per atom in our tests, it missed measured formation enthalpies by 0.06 eV per atom and volumes by 1.7% on average. Its competing phases and elements may have used any of our builds. Put on one zero, their energies agreed within 0.13 meV per atom in nine of ten, but about one magnetic run in fifty ended in another state."}}, "run_times": {"relaxation_and_ground_state": ["The learned potential PET-MAD, first guess at the structure, which DFT may not use (11 atoms): 17 s on 4 vCPUs (AMD EPYC).", "Our DFT code, r²SCAN+rVV10 single point, 2 runs (11 atoms, 3×3×3 k-mesh): 5 s and 8 s (spin-polarised) on 4 vCPUs (AMD EPYC).", "Our DFT code, r²SCAN+rVV10 relaxation, 2 runs (11 atoms): 6 s (120 k-points, 2 steps) and 12 s (3×3×3 k-mesh, 7 steps) on 16 vCPUs.", "Our DFT code, r²SCAN+rVV10 single point with band energies (11 atoms, 3×3×3 k-mesh, bands at 82 k-points): 9 s on 16 vCPUs (Intel Xeon).", "Our DFT code, r²SCAN+rVV10 single point with band energies, 2 runs (11 atoms, 3×3×3 k-mesh): 6 s (bands at 10 k-points) and 7 s (bands at 15 k-points) on 4 vCPUs (AMD EPYC).", "Our DFT code, r²SCAN+rVV10+SOC single point with band energies (11 atoms, 3×3×3 k-mesh, bands at 11 k-points): 9 s on 16 vCPUs (AMD EPYC).", "Together these used 12 vCPU-minutes."]}}